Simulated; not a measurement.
{"formula": "HfZr2Ir2CuAl3", "space_group": "Amm2", "property": "electric field gradients and quadrupole couplings", "method": {"name": "r²SCAN", "program": "dft", "known_error": "These runs use's own PAW data, which differ from the ground state's."}, "notes": ["The gradients are for atoms at rest. Vzz is the tensor's principal value of largest size. A coupling is the size of eQVzz/h, for the isotope's tabulated quadrupole moment Q (Stone, IAEA, INDC(NDS)-0833, 2021). A site's number counts its element's sites in the structure's order.", "Spin–orbit coupling is left out, which can move the gradients at and beside Hf and Ir. In our tests it moved some heavy elements' by next to nothing, and Bi's in Bi₂Se₃ by over half."], "caution": "Some of these results are doubtful; see the notes after them.", "structure": {"cell": {"a": 3.413, "b": 12.426, "c": 7.193}, "sites": [["Hf", "2a", 0, 0, 0], ["Zr", "4d", 0, 0.2013, 0.3964], ["Ir", "4e", 0.5, 0.1652, 0.0968], ["Cu", "2a", 0, 0, 0.5987], ["Al", "2b", 0.5, 0, 0.3426], ["Al", "4e", 0.5, 0.1273, 0.7261]], "relaxed_in": "r²SCAN", "starting_structure": "a calculated one from the Open Quantum Materials Database"}, "values": {"sites": {"Hf": {"Vzz_1e21_V_per_m2": 21.0, "asymmetry": 0.18, "isotope": "177Hf", "quadrupole_coupling_size_MHz": 1713, "highest_NQR_line_MHz": 366}, "Zr": {"Vzz_1e21_V_per_m2": 7.92, "asymmetry": 0.09, "isotope": "91Zr", "quadrupole_coupling_size_MHz": 33.7, "highest_NQR_line_MHz": 10.1}, "Ir": {"Vzz_1e21_V_per_m2": 43.1, "asymmetry": 0.04, "Vzz_axis": "along a", "isotope": "191Ir", "quadrupole_coupling_size_MHz": 849, "highest_NQR_line_MHz": 425}, "Cu": {"Vzz_1e21_V_per_m2": 3.76, "asymmetry": 0.05, "isotope": "63Cu", "quadrupole_coupling_size_MHz": 20.0, "highest_NQR_line_MHz": 9.99}, "Al1": {"Vzz_1e21_V_per_m2": -1.72, "asymmetry": 0.92, "isotope": "27Al", "quadrupole_coupling_size_MHz": 6.09, "highest_NQR_line_MHz": 1.63}, "Al2": {"Vzz_1e21_V_per_m2": 1.6, "asymmetry": 0.86, "isotope": "27Al", "quadrupole_coupling_size_MHz": 5.68, "highest_NQR_line_MHz": 1.54}}}, "ground_state": {"method": "r²SCAN", "program": "dft", "energy_above_hull_meV_per_atom": 39, "magnetic_order": "none"}, "notes_on_the_results": {"notes": ["By Löwdin's projections in the DFT code, Ir's d orbitals hold 8.03 electrons, and dxy + dx²−y² − (dxz + dyz)/2 − dz² is +0.04, with z along the axis of Vzz. These counts move charge from anions to cations, so they compare only between sites with like neighbours, and to about 0.03 electron. A positive imbalance makes Vzz more positive, but uneven p orbitals, which aren't counted, often outweigh it.", "The gradient at Ir is less sure than the known error says.", "At Hf, Zr, Cu, Al1 and Al2, a coarser mesh of k-points may change the gradient by up to a quarter, or by 0.04 × 10²¹ V/m² where it is small.", "Where the asymmetry is near 1, Vzz's sign and axis say little."]}, "run_times": {"this_property": ["r²SCAN single point with electric field gradients (9 atoms, 2,880 k-points): 5.8 min on 4 vCPUs (Intel Xeon).", "r²SCAN single point with electric field gradients on a coarser k-mesh as a check (9 atoms, 1,200 k-points): 87 s on 4 vCPUs (Intel Xeon).", "r²SCAN single point (9 atoms, 576 k-points): 50 s on 4 vCPUs (AMD EPYC).", "Together these used 32 vCPU-minutes."]}}